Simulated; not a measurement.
{"material": "amorphous Ta₆₃Zr₃₇", "nominal_atomic_percent": {"Ta": 63.0, "Zr": 37.0}, "how_its_cells_were_made": "The learned potential PET-MAD-S 1.6 cooled 6 melts of about 100 atoms (starting temperature 2500 to 2800 K) at 20 to 180 K/ps, with its pressure corrected to DFT's, to 45% of their starting temperature, and then to 300 K in a few ps. VASP, in r²SCAN at one k-point, without spin, then relaxed each glass's atoms and volume at 0 K. So fast a quench leaves more disorder than a real glass has, and the composition may really crystallise or unmix.", "cell": "Number 5 of 5. One cell's values scatter about the glass's.", "atoms_in_the_cell": {"Ta": 64, "Zr": 38}, "structure": {"method": "A learned potential's quench, relaxed in r²SCAN by VASP.", "cubic_cell_side_angstrom": 12.737, "positions_angstrom": {"Ta": [[1.04, 5.51, 5.62], [7.9, 3.83, 3.59], [7.26, 11.06, 9.73], [12.53, 7.2, 7.82], [9.14, 12.65, 8.55], [0.73, 9.92, 7.86], [8.06, 1.45, 6.34], [5.1, 6.48, 5.75], [10.84, 1.01, 0.71], [12.18, 10.95, 0.73], [11.97, 3.3, 5.08], [5.52, 3.81, 8.59], [3.76, 11.8, 1.07], [1.55, 7.34, 10.24], [6.41, 1.0, 8.84], [8.55, 8.17, 10.16], [1.95, 6.22, 0.64], [2.65, 11.99, 11.11], [3.04, 10.87, 6.35], [4.59, 11.56, 8.9], [12.58, 8.03, 12.51], [9.69, 5.51, 9.56], [8.93, 6.51, 2.35], [3.18, 5.81, 3.52], [1.98, 12.39, 8.46], [3.11, 9.43, 9.59], [12.66, 0.03, 11.38], [4.06, 7.36, 11.72], [11.93, 12.34, 8.59], [0.49, 4.71, 2.96], [10.6, 9.88, 8.09], [4.8, 10.12, 11.86], [7.41, 4.53, 0.95], [1.15, 2.21, 10.24], [6.58, 3.96, 5.96], [11.66, 6.15, 1.34], [5.43, 0.06, 11.47], [0.26, 10.09, 10.45], [8.36, 1.59, 1.76], [9.8, 7.25, 7.29], [3.68, 1.78, 9.41], [7.95, 9.31, 7.5], [10.85, 1.66, 7.03], [1.31, 0.25, 0.92], [4.99, 8.99, 7.32], [4.32, 6.53, 8.92], [2.15, 3.1, 4.56], [11.19, 7.86, 10.07], [7.47, 10.25, 12.26], [5.95, 8.49, 9.96], [9.98, 1.27, 4.15], [9.48, 6.15, 12.21], [6.15, 6.43, 3.06], [4.72, 5.34, 0.91], [10.18, 11.84, 6.1], [8.22, 11.75, 4.15], [4.61, 11.23, 4.07], [1.04, 7.55, 2.94], [11.53, 11.59, 3.5], [6.82, 7.45, 0.19], [3.2, 1.72, 12.21], [7.66, 9.02, 2.32], [4.96, 3.74, 3.61], [8.0, 6.66, 5.09]], "Zr": [[6.03, 2.87, 11.31], [6.6, 11.68, 6.63], [5.54, 2.02, 1.25], [0.14, 3.14, 0.18], [2.67, 3.3, 1.73], [4.43, 8.55, 1.76], [1.92, 4.88, 8.62], [10.19, 11.02, 11.0], [6.4, 11.72, 1.82], [8.43, 3.06, 8.83], [2.1, 9.52, 0.06], [9.75, 8.72, 0.17], [3.33, 8.65, 4.49], [9.37, 11.43, 1.5], [12.67, 9.15, 5.35], [9.57, 3.46, 12.0], [11.02, 2.07, 10.1], [11.13, 6.31, 4.52], [0.06, 1.59, 2.97], [3.26, 0.79, 3.4], [11.25, 8.85, 2.56], [0.53, 12.64, 5.66], [3.7, 4.18, 6.45], [11.73, 4.43, 7.88], [4.16, 1.03, 6.52], [9.38, 4.25, 6.1], [12.45, 5.25, 10.95], [7.11, 6.37, 7.9], [2.43, 7.61, 7.03], [6.34, 1.18, 4.1], [1.14, 2.31, 7.32], [8.31, 0.62, 11.56], [3.17, 4.49, 11.19], [6.37, 9.11, 4.78], [9.52, 9.23, 4.89], [1.62, 10.81, 3.13], [10.42, 3.76, 2.29], [6.72, 5.59, 10.82]]}}, "density": {"method": "The volume that VASP's r²SCAN gave after the learned potential's quench.", "known_error": "Against 31 measured amorphous metals it was 3% high on average, and its root-mean-square error in a change was 9%.", "g_per_cm3": 12.1}, "resistivity": {"method": "Calculated by the Kubo–Greenwood formula, in r²SCAN without spin, by our plane-wave PAW DFT code, at 500 eV on a shifted 3×3×3 mesh. The formula's delta function is broadened to a half-width of 0.1 eV at 1/e of its height. The conductivity is averaged over the axes. The structure is VASP's relaxed one, with no thermal motion, so the temperature enters only by the Fermi function. Spin–orbit coupling, localisation beyond the cell, and a real sample's impurities, voids and surfaces are left out.", "known_error": "It narrowly missed our bar on 93 measured amorphous metals with under 40% of Mn, Fe and Co. It was about 10% low on average, and the root-mean-square error of the logarithm was 26% (32% among films), against 53% for one constant. By a split made afterwards, the 71 that are based on transition metals give 21% against 28%, with 83% of clearly different pairs in the right order, where our bar is 85%. All ten that measure over 300 µΩ cm came out at 0.4 to 0.7 of that. Only one of the 93 held nitrogen, and none was a boride or phosphide of an early transition metal.", "at_300_k_microohm_cm": 130.0, "at_other_broadenings_microohm_cm": {"0.05 eV": 131.0, "0.2 eV": 131.0, "0.4 eV": 128.0}, "notes_on_the_results": {"cautions": ["Among the checked alloys that were calculated at 100 to 200 µΩ cm, one constant did as well as this method (22%), so a small difference from another such alloy may not be real."]}}, "density_of_states": {"method": "Our sums over the same levels, in r²SCAN without spin, by our plane-wave PAW DFT code, each broadened by exp(−x²/s²) with s = 0.15 eV, and counting both spins.", "known_error": "It wasn't checked against measurements. A measured Sommerfeld coefficient is larger than the bare one, by the electrons' coupling to vibrations and spins.", "at_the_fermi_level_per_ev_and_atom": 1.0}, "run_times": ["r²SCAN ground state and Kubo–Greenwood sums in our DFT code (102 atoms): 533 s on 16 vCPUs (AMD EPYC)."]}